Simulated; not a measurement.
{"formula": "Sc3ZnO", "space_group": "C2/m", "property": "plasma frequency and Fermi velocity", "method": {"name": "r²SCAN", "program": "The DFT code and BoltzTraP2 26.3.1", "known_error": "In our tests on 28 metals, its plasma frequencies missed the measured ones by 13% in the median and were mostly too high, most of all in the magnets Fe and FeSn, at 1.7 and 2.6 times the measured."}, "notes": ["BoltzTraP2 interpolated the bands from 826 irreducible k-points. The sums over the Fermi surface are at 300 K, without spin–orbit coupling. The plasma frequency is Drude's, unscreened. All electrons are taken to have one mean free path λ, which isn't calculated. Correlations that make electrons heavier are left out."], "values": {"plasma_frequency_eV": 2.23, "rms_fermi_velocity_1e5_m_per_s": 2.73, "resistivity_times_mean_free_path_1e-16_ohm_m2": 28.6, "lowest_plasma_frequency_eV": 1.41, "highest_plasma_frequency_eV": 2.79, "resistivity_times_mean_free_path_along_best_axis_1e-16_ohm_m2": 18.9, "resistivity_times_mean_free_path_along_worst_axis_1e-16_ohm_m2": 65.3}, "structure": {"cell": {"a": 11.262, "b": 4.62, "c": 7.216, "beta": 108.86}, "sites": [["Sc", "4i", 0.2096, 0, 0.3576], ["Sc", "4i", 0.2106, 0, 0.8526], ["Sc", "4i", 0.4978, 0, 0.7433], ["Zn", "2a", 0, 0, 0], ["Zn", "2c", 0, 0, 0.5], ["O", "4i", 0.3058, 0, 0.6523]], "relaxed_in": "r²SCAN", "starting_structure": "a calculated one from the Alexandria database"}, "ground_state": {"method": "r²SCAN", "program": "dft", "energy_above_hull_meV_per_atom": 104, "magnetic_order": "none"}, "notes_on_the_results": {"notes": ["The plasma frequency is 2.79 eV at 16° from [101], 2.27 at 10° from [10−1] and 1.41 along b, with a root mean square of 2.23. On their own k-mesh, these sums have 0.45 states per eV and atom at the Fermi level.", "The resistivity times λ is 18.9 × 10⁻¹⁶ Ω m² at 14° from [101], 27.5 at 12° from [10−1] and 65.3 along b, with a harmonic mean of 28.6.", "The remaining notes are on the crystal's structure and ground state.", "The crystal lies 104 meV per atom above another structure of this formula, one from OQMD in space group Pm-3m."]}, "run_times": {"this_property": ["r²SCAN single point with band energies, 5 runs (10 atoms, 240 k-points): from 10 s (bands at 134 k-points) to 18 s (bands at 826 k-points) on 16 vCPUs (AMD EPYC), summing to 61 s.", "BoltzTraP2, band interpolation and Boltzmann transport, 3 runs (10 atoms, 5 bands): from 3 s (134 irreducible k-points) to 5 s (826 irreducible k-points) on 4 vCPUs (Intel Xeon), summing to 11 s.", "Together these used 17 vCPU-minutes."]}}